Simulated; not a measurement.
{"formula": "RbPbNpCl6", "space_group": "P-31c", "property": "orbital make-up of the electronic states", "method": {"name": "r²SCAN+U (U = 1 eV on Np), with Löwdin's projections of the states", "program": "dft", "known_error": "We haven't tested it with a U on an f shell, and without a U another choice of orbitals often changes a share by 10 to 60% of itself, and typically moves a centre by 0.1 eV, or by 0.3 for an early metal's d and 0.7 for a metal's p."}, "notes": ["The DFT code projects the states on free atoms' orbitals, made orthogonal by Löwdin's method, and our own script averages over energy, so counts and shares are approximate.", "A shell's centre is the mean energy of the middle 80% of its filled states, over all its element's atoms, and its marks are the means around their 10% and 90% points. Its count includes its share of the bonds, so a formally empty shell has one too.", "Energies are from the valence-band top, and states are counted down to −12 eV, or −17 for Rb 4p, Pb 6s, Pb 6p, Np 6d and Cl 3p. A shell may have gaps between its marks, so its centre is a mean and needn't be a level. Weight in a distant band can pull a mark far out, and the centre too.", "The U lowers the filled states of the shell that it acts on and raises the empty ones, so these figures depend on its size.", "In reality the 5f states of Np are much changed by spin–orbit coupling and by correlation, which are left out, so their figures are only a rough guide.", "The shares of the highest filled and the lowest empty state are means over any states that are degenerate with them. Those within 0.3 eV can differ, since a flatter band nearby can outweigh that state.", "The rest of the states lies in shells that aren't named, such as most elements' outer s, or in no orbital, as between the atoms. Most metals' empty p shells aren't projected on, so their neighbours' counts and shares take in part of that weight.", "The d shell of Np is wide enough to take in part of the neighbours' states, so its weight in the filled states can be too high.", "These states are calculated without spin–orbit coupling, which would split Pb 6p and Rb 4p.", "The remaining notes are on the crystal's structure and ground state.", "The ground state's moments on neptunium are the spins alone, without the orbital moments that spin–orbit coupling brings. The real moments on neptunium, and their order, may be quite different, or they may vanish.", "With spin–orbit coupling a gap in r²SCAN+U is usually too narrow, so it needn't be nearer the real one than the gap without.", "r²SCAN+U can choose the wrong magnetic order, or give one to a crystal that really has none."], "caution": "The crystal's structure or ground state is in some doubt; see the notes after the results.", "values": {"filled_shells": {"Rb 4p": {"electrons_per_atom": 6.0, "centre_eV": -10.43, "lower_mark_eV": -10.4, "upper_mark_eV": -10.4}, "Pb 6s": {"electrons_per_atom": 2.0, "centre_eV": -7.18, "lower_mark_eV": -8.5, "upper_mark_eV": -1.8}, "Pb 6p": {"electrons_per_atom": 1.2, "centre_eV": null, "lower_mark_eV": null, "upper_mark_eV": -3.4}, "Np 6d": {"electrons_per_atom": 1.6, "centre_eV": null, "lower_mark_eV": null, "upper_mark_eV": -2.8}, "Np 5f": {"electrons_per_atom": 4.2, "centre_eV": -0.27, "lower_mark_eV": -2.0, "upper_mark_eV": 0.0}, "Cl 3p": {"electrons_per_atom": 5.5, "centre_eV": -3.13, "lower_mark_eV": -4.1, "upper_mark_eV": -2.4}}, "shares_within_0.3_eV_of_the_valence_band_top_percent": {"Np 5f": 91, "Cl 3p": 8, "the rest": 1}, "shares_within_0.3_eV_of_the_conduction_band_bottom_percent": {"Np 5f": 95, "Cl 3p": 3, "Pb 6p": 1, "the rest": 2}, "shares_of_the_highest_filled_state_percent": {"Np 5f": 88, "Cl 3p": 11, "the rest": 1}, "shares_of_the_lowest_empty_state_percent": {"Np 5f": 95, "Cl 3p": 2, "Pb 6p": 2, "the rest": 1}, "other_spins_edge_below_the_valence_band_top_eV": 1.74, "other_spins_edge_above_the_conduction_band_bottom_eV": 0.58, "top_and_bottom_have_opposite_spins": false}, "structure": {"cell": {"a": 7.42, "c": 13.82}, "sites": [["Rb", "2b", 0, 0, 0], ["Pb", "2c", "1/3", "2/3", 0.25], ["Np", "2d", "2/3", "1/3", 0.25], ["Cl", "12i", 0.0142, 0.3776, 0.6354]], "relaxed_in": "r²SCAN+U (U = 1 eV on Np)", "starting_structure": "a calculated one from the Alexandria database"}, "ground_state": {"method": "r²SCAN+U", "program": "dft", "energy_above_hull_meV_per_atom": 50, "magnetic_order": "ferromagnetic", "kind_of_order_is_decided_in_this_method": false}, "notes_on_the_results": {"notes": ["Part of Pb 6p lies far down, among the s bands, which pull its lower mark down to −15.2 eV, and can pull its centre too, which comes out at −5.31 eV, so neither is given as a value.", "Part of Np 6d lies far down, among the s bands, which pull its lower mark down to −15.4 eV, and can pull its centre too, which comes out at −5.66 eV, so neither is given as a value.", "The highest energy at which Rb 4p holds most of the states is −10.40 eV, and the next band begins 2.30 eV above that.", "The remaining notes are on the crystal's structure and ground state.", "The magnetic order is undecided, since the lowest states are too close to rank with confidence. The spins lie 7.4 Å or more apart and hardly couple, so they would be paramagnetic at all but the lowest temperatures.", "The electrons with a U may settle in several states, and this is the lowest that a search found in this cell."]}, "run_times": {"this_property": ["r²SCAN+U single point with density of states (18 atoms, 48 k-points, 324-point k-mesh for the density of states, spin-polarised): 98 s on 16 vCPUs (Intel Xeon)."]}}